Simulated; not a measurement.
{"formula": "Cs3LaAc2S6", "space_group": "C2/m", "property": "relaxed structure and formation energy", "method": {"name": "r²SCAN+rVV10", "program": "dft", "known_error": "On compounds with a large volume per atom in our tests, it missed measured formation enthalpies by 0.06 eV per atom and volumes by 1.7% on average."}, "notes": ["A learned potential took the relaxation's first steps, and DFT finished it. No distortion of lower symmetry was looked for, except any that an order of spins or orbitals brings, so the crystal may be unstable against one.", "The values with spin–orbit coupling rest on a further run, with no atom moved. All the others leave it out.", "The hull is built from a list of measured and predicted phases of these elements, in the same method. Most of those were relaxed by a learned potential and then loosely by DFT, which in a few left the potential's cell as it was.", "A label such as Cs1 counts that element's sites, in the structure's order.", "The formation energy is relative to bcc Cs, double hcp La, fcc Ac and orthorhombic S₈.", "Our list of phases has no other structure of this formula, so none was compared.", "Actinium has no stable isotope, so this crystal is radioactive.", "The gap in r²SCAN+rVV10 is typically 20 to 30% too narrow, by our tests."], "structure": {"cell": {"a": 7.63, "b": 13.215, "c": 8.443, "beta": 107.55}, "sites": [["Cs", "2a", 0, 0, 0], ["Cs", "4g", 0, 0.3326, 0], ["La", "2d", 0, 0.5, 0.5], ["Ac", "4h", 0, 0.1666, 0.5], ["S", "4i", 0.2386, 0, 0.6931], ["S", "8j", 0.2272, 0.3371, 0.6927]], "relaxed_in": "r²SCAN+rVV10", "before_relaxation": {"source": "a calculated one from the Alexandria database", "space_group": "C2/m", "cell": {"a": 7.7, "b": 13.335, "c": 8.501, "beta": 107.57}, "sites": [["Cs", "2a", 0, 0, 0], ["Cs", "4g", 0, 0.3332, 0], ["La", "2d", 0, 0.5, 0.5], ["Ac", "4h", 0, 0.1666, 0.5], ["S", "4i", 0.2373, 0, 0.6899], ["S", "8j", 0.2263, 0.337, 0.6899]]}}, "values": {"formation_energy_eV_per_atom": -2.19, "energy_above_hull_meV_per_atom": 3, "cohesive_energy_eV_per_atom": 4.92, "band_gap_eV": 2.89, "gap_is_direct": false, "least_direct_gap_eV": 2.95, "density_g_per_cm3": 4.84, "volume_Å3_per_atom": 33.82, "magnetic_order": "none", "formation_energy_with_spin_orbit_eV_per_atom": -2.189, "band_gap_with_spin_orbit_eV": 2.84, "least_direct_gap_with_spin_orbit_eV": 2.87, "dimensions_of_bonding": 3, "is_polar": false, "nearest_neighbours_Å": {"La–S": 2.93, "Ac–S": 3.0, "Cs–S": 3.53}, "neighbours": {"Cs1": "6 S (4 at 3.53 and 2 at 3.59 Å) [CsS₆ octahedron, angles 75 to 105°]", "Cs2": "6 S (4 at 3.53 and 2 at 3.58 Å) [CsS₆ octahedron, angles 75 to 104°]", "La": "6 S at 2.93 Å [LaS₆ octahedron, angles 85 to 95°]", "Ac": "6 S at 3.00 Å [AcS₆ octahedron, angles 83 to 96°]", "S1": "1 La at 2.93 Å, 2 Ac at 3.00 Å and 3 Cs (2 at 3.53 and 1 at 3.59 Å)", "S2": "1 La at 2.93 Å, 2 Ac at 3.00 Å and 3 Cs (2 at 3.53 and 1 at 3.58 Å)"}, "lowest_mixture_of_other_formulas": [{"formula": "CsAcS2", "space_group": "P6_3/mmc", "share_of_atoms": 0.667, "formation_energy_eV_per_atom": -2.192, "structure_is_by_analogy": true}, {"formula": "CsLaS2", "space_group": "R-3m", "share_of_atoms": 0.333, "formation_energy_eV_per_atom": -2.194, "structure_is_from": "the Materials Project"}], "energy_above_that_mixture_meV_per_atom": 3}, "notes_on_the_results": {"notes": ["Through its 6 S, La shares edges with 6 Ac. Through its 6 S, Ac shares edges with 3 La and 3 Ac. That count leaves out Cs.", "No moments survive from a start with parallel spins.", "The band gap is indirect, from a point near k = (0.53, 0, −0.5) to the zone-boundary point k = (0, 1, 0). The least direct gap lies at a point near k = (0.52, 0.35, −0.5). Here k is in the reciprocal axes of the conventional cell."]}, "run_times": {"relaxation_and_ground_state": ["The learned potential PET-MAD, first guess at the structure, which DFT may not use (12 atoms): 14 s on 4 vCPUs (AMD EPYC).", "r²SCAN+rVV10 single point, 2 runs (12 atoms): 16 s (18 k-points) and 48 s (3×3×3 k-mesh, spin-polarised) on 4 vCPUs (AMD EPYC).", "r²SCAN+rVV10 single point (12 atoms, 100 k-points): 20 s on 16 vCPUs (Intel Xeon).", "r²SCAN+rVV10 relaxation (12 atoms, 3×3×3 k-mesh, 6 steps): 36 s on 16 vCPUs (AMD EPYC).", "r²SCAN+rVV10 single point with band energies, 3 runs (12 atoms, 3×3×3 k-mesh): from 13 s (bands at 73 k-points) to 17 s (bands at 41 k-points) on 16 vCPUs, summing to 43 s.", "r²SCAN+rVV10+SOC single point with band energies (12 atoms, 18 k-points, bands at 12 k-points): 77 s on 16 vCPUs (Intel Xeon).", "Together these used 52 vCPU-minutes."]}}